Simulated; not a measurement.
{"formula": "NbV2Mn3", "space_group": "P4/mmm", "property": "magnetic ground state among collinear orders", "method": {"name": "r²SCAN", "program": "dft", "known_error": "On metals of V to Ni other than oxides and halides in our tests, it told rightly whether a magnet has a net moment or is an antiferromagnet in 82 of 96, made strong magnets' net moments 14% too large on average, and gave moments to 13 of 22 that have no magnetic order. Its competing phases and elements may have used any of our builds. Put on one zero, their energies agreed within 0.13 meV per atom in nine of ten, but about one magnetic run in fifty ended in another state."}, "notes": ["The moments are spins alone, and a site's is that within a sphere whose radius is about 0.4 of its atom's shortest bond.", "A label such as Mn1 counts that element's sites, in the structure's order.", "Plain r²SCAN's moments in the antiferromagnetic metals that we tested were about right where the measured ones are large, but 1 to 2 μB too high where those are about 2 μB or less. Plain r²SCAN also gives moments, small or large, to many metals that have no magnetic order.", "r²SCAN's large moments on V made several metals' volumes over 5% too large in our tests."], "caution": "Some of these results are doubtful; see the notes after them.", "structure": {"cell": {"a": 2.952, "c": 9.713}, "sites": [["Nb", "1a", 0, 0, 0], ["V", "2g", 0, 0, 0.3439], ["Mn", "1d", 0.5, 0.5, 0.5], ["Mn", "2h", 0.5, 0.5, 0.1953]], "relaxed_in": "r²SCAN", "starting_structure": "a calculated one from the Alexandria database"}, "values": {"magnetic_order": "antiferromagnetic", "kind_of_order_is_decided_in_this_method": true, "net_moment_μB_per_formula_unit": 0.0, "site_moments_μB": {"V": [1.96, -1.96], "Mn1": [2.72, -2.72], "Mn2": [2.94, -2.94]}, "list_of_orders": [{"order": "the ground state's order (spins opposed in all of the Mn2–V pairs at 2.52 Å, none of the Mn1–Mn2 pairs at 2.94 Å, none of the Mn1–Mn1 pairs at 2.96 Å and all of the Mn2–Mn2 pairs at 3.83 Å)", "energy_meV_per_magnetic_atom": -35}, {"order": "Mn opposed to V (spins opposed in all of the Mn2–V pairs at 2.52 Å, none of the Mn1–Mn2 pairs at 2.94 Å, none of the Mn1–Mn1 pairs at 2.96 Å and none of the Mn2–Mn2 pairs at 3.83 Å)", "energy_meV_per_magnetic_atom": 0}, {"order": "spins opposed in all of the Mn2–V pairs at 2.52 Å, half of the Mn1–Mn2 pairs at 2.94 Å, none of the Mn1–Mn1 pairs at 2.96 Å and all of the Mn2–Mn2 pairs at 3.83 Å (1.9 μB on only half of the V)", "energy_meV_per_magnetic_atom": 117}]}, "ground_state": {"method": "r²SCAN", "program": "dft", "energy_above_hull_meV_per_atom": 14}, "notes_on_the_results": {"notes": ["By their coarse meshes of k-points, the list's energies can be several meV off.", "Spins are opposed in all of the Mn2–V pairs at 2.54 Å and in all of the Mn1–V pairs at 2.58 Å. The spins form alternating (001) layers, 1.4 to 3.8 Å apart.", "This is the lowest state found from 34 collinear starts. The list's distances and energies, per V or Mn atom, are from rougher runs with fewer k-points, on the structure relaxed from parallel spins. With the two compared states relaxed and with the full k-points, this state lies 35 meV per V or Mn atom below the state that parallel spins led to. Some spins of a parallel start turned over by themselves, so there is no relaxed parallel state to compare with. The list leaves out further states, from +260 up."]}}